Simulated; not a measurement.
{"material": "amorphous SiO₂/largely crystalline HfO₂ with an oxide layer of La, at 10.9×10¹⁴ cations/cm²", "family": "thinner and thicker dipole layers between amorphous silica and largely crystalline hafnia", "design": {"dopant": "La", "codopant": null, "share": 50, "cations": 12}, "added_cations_1e14_per_cm2": {"La": 10.88}, "method": "Learned potentials made this structure. NEP89 quenched the two films, and PET-MAD relaxed them, and then, with every mass set to 25 u, melted the middle of the stack at 5000 K, held it at 3200 K for 4.5 ps, cooled it to 1400 K in 9 ps and then to 100 K, and relaxed it. r²SCAN at 500 eV (PAW, Γ point, dipole correction) then relaxed it for up to 12 steps, towards 0.12 eV/Å. Atoms tagged 0 stayed where the potentials put them, and those tagged 2 moved as one body. The undoped stacks' and crystalline oxides' values were calculated beforehand in the DFT code, with the same PAW files. A threshold shift is the vacuum step of a blank, which is the same stack with a layer of HfO₂, less this stack's. The blank's layer has as many cations as this one. What HSE06 adds to the blank is taken from a blank with eight. No cell was tested for whether bonds still join the silica to the hafnia.", "check_against_measurements": "At this dose the method failed its check. With La, Al and Y, mean shifts from the blank were 0.37 V off, where predicting no shift gives 0.29, though the three came out in the measured order. From the stack with no layer, which wasn't the check's zero, they were 0.20 V off. The measured values were interpolated or scaled from other doses, and the other elements and quantities are unchecked at this one. Measured with La alone, in other stacks: −55 mV for each 10¹⁴/cm² (Suarez-Segovia et al., IEEE Electron Device Letters), and −0.35 V from a cap of unknown dose (Sato et al., VLSI Symposium 2008).", "limits": "There is no silicon channel, gate metal or fixed charge, and the layer was put at the interface by hand. The potentials have no explicit long-range electrostatics. PET-MAD's energies favour large dipoles more than r²SCAN's do, so it probably exaggerates differences between layers. The slab's free faces can set its gap. The melt's height is fixed by an assumed volume for each oxide, which the added thickness mostly repeats.", "note": "This is one small glass. Its step scatters from glass to glass by 0.6 to 1.2 V, depending on the layer, so only the mean of many is a prediction. A state's shares are as the DFT code divides it among the atoms, and another division would give other shares.", "zero_of_the_shifts": "The blank only adds HfO₂ to HfO₂, which should shift nothing, yet its vacuum step lies 0.41 ± 0.05 V from that of the stack with no layer, for an unknown cause. So the zero of these shifts is unsure by about that much, and those from the blank were mostly more negative than the measured ones.", "threshold_shift_of_all_cells_V": {"mean": -0.911, "standard_error": 0.063, "cells": 128, "mean_from_the_stack_with_no_layer": -0.501}, "r2SCAN": {"vacuum_step_hafnia_less_silica_eV": -1.026, "slab_gap_eV": 4.192, "highest_filled_state_shares": {"O": 0.9, "Si": 0.0, "Hf": 0.02, "La": 0.07}, "lowest_empty_state_shares": {"O": 0.45, "Si": 0.02, "Hf": 0.43, "La": 0.09}, "threshold_shift_V": -0.117, "largest_force_left_eV_per_angstrom": 6.483, "dopants": {"La": {"effective_coordination_number": 5.15, "oxygen_bond_angstrom": 2.406, "share_of_its_oxygens_on_Si": 0.34, "share_of_its_oxygens_on_Hf": 0.49}}, "Si_O_Si_bridges": 44, "oxygens_on_one_Si": 9, "O_O_bonds": 0}, "structure_from_the_learned_potentials": {"cell_angstrom": [10.5, 10.5, 31.0], "elements": "O O O O O O Si O Si Si Si O O O O O Si Si Si O O O O O O Si Si Si O O O Si O O O O Si O O O O Si O O O O Si Si O O Si Si O O Si O O O O O Si Si Si Si O O O Si O O O Si O O Hf O O Hf O Hf O O O Hf O Hf O O O O Hf O Hf Hf Hf Hf O O O O O O Hf O O O Hf O Hf O O O O Hf O O Hf Hf O O O Hf O O Hf O Hf O O O Hf Hf O O O Hf Hf O O O O Hf O O O O La O O O O O O O O La La O O La O La La O La La O La La La O O O La", "tags": "101110011011010001010010011000100001011110010000100011110011111001010101211122122221221112212111211211222111121122221212211221122111221221112221111111111111111111111111111111", "positions_angstrom": [[7.856, 2.656, 9.692], [5.072, 6.774, 6.409], [5.67, 5.993, 9.817], [8.084, 4.378, 11.674], [1.422, 8.385, 11.831], [7.881, 7.636, 6.072], [1.552, 8.604, 6.414], [6.513, 8.249, 10.92], [4.117, 5.57, 9.75], [4.148, 9.952, 6.246], [8.285, 0.169, 11.634], [3.3, 6.665, 10.648], [2.979, 3.093, 6.316], [3.52, 2.351, 12.351], [3.766, 5.393, 8.139], [9.77, 1.144, 8.503], [4.413, 2.364, 6.547], [6.744, 8.393, 12.516], [8.202, 1.289, 8.907], [4.01, 4.151, 10.533], [1.189, 4.68, 7.898], [5.832, 3.13, 6.239], [1.571, 0.558, 11.93], [2.469, 7.542, 7.279], [9.342, 5.638, 5.35], [1.77, 6.796, 11.3], [3.228, 0.792, 11.861], [9.357, 4.074, 5.797], [6.7, 7.83, 8.263], [0.802, 9.751, 7.278], [1.019, 6.616, 9.85], [0.252, 5.694, 8.759], [4.373, 0.968, 5.699], [9.897, 6.681, 7.758], [2.63, 5.498, 5.816], [7.943, 7.668, 13.352], [3.447, 0.871, 8.701], [8.382, 1.731, 12.069], [0.616, 9.796, 9.8], [7.186, 9.994, 12.635], [1.969, 6.189, 12.823], [7.42, 2.819, 6.519], [1.883, 1.278, 8.517], [0.566, 8.847, 18.48], [0.444, 3.66, 5.709], [4.423, 2.023, 8.136], [1.805, 4.212, 6.441], [0.62, 0.262, 8.517], [8.174, 6.548, 10.091], [3.784, 10.035, 7.839], [9.432, 7.019, 6.218], [6.34, 7.835, 6.686], [6.013, 2.712, 11.547], [9.856, 4.706, 9.687], [6.752, 7.174, 9.737], [9.084, 9.935, 20.141], [8.34, 2.939, 5.111], [7.462, 1.465, 7.452], [5.462, 7.841, 13.297], [3.69, 0.646, 10.296], [4.634, 3.487, 11.891], [9.047, 5.443, 10.882], [0.178, 8.46, 16.932], [3.541, 6.37, 6.864], [8.438, 3.956, 7.195], [7.921, 0.11, 10.027], [2.795, 9.296, 5.541], [7.577, 2.908, 11.26], [5.598, 9.187, 6.121], [9.698, 9.904, 11.995], [0.24, 7.899, 5.675], [0.717, 9.798, 11.386], [7.753, 3.082, 23.871], [3.465, 3.029, 20.216], [2.187, 6.54, 21.738], [6.368, 4.835, 22.011], [7.752, 10.084, 23.871], [3.914, 1.329, 24.368], [4.977, 8.171, 18.512], [1.248, 6.578, 25.463], [7.796, 1.331, 25.828], [10.28, 6.58, 24.069], [10.28, 3.08, 24.071], [7.666, 3.208, 21.736], [2.543, 4.828, 25.839], [1.249, 3.078, 25.464], [2.129, 4.571, 17.108], [1.058, 4.848, 21.996], [6.44, 8.316, 21.878], [7.796, 4.83, 25.826], [6.503, 3.077, 25.458], [3.651, 8.308, 22.237], [9.166, 4.829, 24.355], [2.069, 3.12, 21.68], [4.869, 4.785, 20.535], [4.744, 1.291, 20.392], [0.102, 1.328, 25.884], [0.912, 3.409, 19.922], [4.017, 6.286, 15.441], [5.356, 1.327, 25.889], [8.99, 8.301, 22.218], [3.582, 10.003, 20.2], [1.249, 10.077, 25.464], [0.102, 4.83, 25.885], [2.502, 6.582, 23.882], [9.469, 5.206, 18.344], [10.079, 4.876, 20.228], [8.912, 4.878, 22.101], [3.205, 3.04, 17.92], [10.279, 10.078, 24.072], [8.97, 5.466, 14.894], [3.751, 1.294, 22.233], [5.027, 10.078, 24.076], [6.503, 6.577, 25.457], [2.543, 1.332, 25.84], [5.356, 8.327, 25.889], [4.901, 8.269, 20.521], [9.166, 1.329, 24.356], [1.214, 1.209, 21.454], [2.501, 3.083, 23.88], [7.754, 6.582, 23.87], [7.486, 6.568, 21.772], [4.561, 4.616, 18.497], [2.544, 8.331, 25.837], [3.915, 8.328, 24.366], [1.162, 8.517, 21.631], [10.199, 8.225, 20.279], [5.356, 4.828, 25.888], [7.795, 8.33, 25.825], [1.122, 7.315, 16.244], [2.384, 10.125, 21.828], [7.799, 9.967, 21.706], [0.102, 8.327, 25.886], [5.027, 3.078, 24.076], [8.74, 6.808, 20.172], [6.503, 10.077, 25.458], [9.167, 8.328, 24.355], [3.593, 6.582, 20.275], [8.474, 1.343, 22.192], [6.073, 2.863, 20.482], [5.027, 6.577, 24.074], [3.914, 4.828, 24.367], [2.501, 10.084, 23.881], [3.588, 4.81, 22.166], [1.751, 1.617, 17.818], [1.056, 3.014, 14.863], [2.938, 4.29, 14.596], [6.576, 8.075, 16.093], [3.68, 2.539, 16.047], [4.872, 4.476, 13.137], [8.711, 3.214, 20.051], [0.888, 6.511, 20.09], [6.132, 6.453, 20.155], [10.038, 6.137, 11.907], [3.243, 9.571, 15.79], [7.018, 2.755, 17.827], [3.132, 6.572, 17.639], [6.936, 4.787, 16.732], [9.206, 2.269, 17.39], [1.774, 0.973, 15.57], [0.073, 9.746, 15.89], [4.961, 10.004, 17.15], [7.433, 6.667, 17.99], [6.884, 0.632, 16.571], [8.068, 9.653, 15.458], [10.358, 1.412, 19.233], [9.111, 7.993, 16.919], [10.183, 4.174, 16.453], [3.345, 8.198, 13.961], [6.451, 5.972, 14.689], [3.805, 10.24, 12.889], [4.764, 1.573, 18.405], [6.205, 10.417, 20.514], [10.142, 6.963, 13.961]]}, "structure_after_r2SCAN": {"cell_angstrom": [10.5, 10.5, 31.0], "elements": "O O O O O O Si O Si Si Si O O O O O Si Si Si O O O O O O Si Si Si O O O Si O O O O Si O O O O Si O O O O Si Si O O Si Si O O Si O O O O O Si Si Si Si O O O Si O O O Si O O Hf O O Hf O Hf O O O Hf O Hf O O O O Hf O Hf Hf Hf Hf O O O O O O Hf O O O Hf O Hf O O O O Hf O O Hf Hf O O O Hf O O Hf O Hf O O O Hf Hf O O O Hf Hf O O O O Hf O O O O La O O O O O O O O La La O O La O La La O La La O La La La O O O La", "tags": "101110011011010001010010011000100001011110010000100011110011111001010101211122122221221112212111211211222111121122221212211221122111221221112221111111111111111111111111111111", "positions_angstrom": [[7.882, 2.678, 9.69], [5.072, 6.774, 6.409], [5.397, 6.246, 9.978], [8.19, 4.365, 11.733], [1.229, 8.256, 11.887], [7.881, 7.636, 6.072], [1.552, 8.604, 6.414], [6.75, 8.376, 10.818], [3.935, 5.519, 9.81], [4.148, 9.952, 6.246], [8.287, 0.191, 11.655], [2.888, 6.25, 10.869], [2.979, 3.093, 6.316], [3.545, 2.223, 12.274], [3.766, 5.393, 8.139], [9.77, 1.144, 8.503], [4.413, 2.364, 6.547], [6.85, 8.392, 12.428], [8.202, 1.289, 8.907], [4.087, 3.971, 10.357], [1.189, 4.68, 7.898], [5.832, 3.13, 6.239], [1.675, 0.373, 12.055], [2.469, 7.542, 7.279], [9.342, 5.638, 5.35], [1.202, 6.551, 11.408], [3.334, 0.631, 11.846], [9.357, 4.074, 5.797], [6.7, 7.83, 8.263], [0.802, 9.751, 7.278], [0.896, 6.762, 9.731], [0.252, 5.694, 8.759], [4.373, 0.968, 5.699], [9.897, 6.681, 7.758], [2.63, 5.498, 5.816], [8.07, 7.697, 13.236], [3.447, 0.871, 8.701], [8.431, 1.747, 12.084], [0.65, 9.822, 9.823], [7.183, 10.016, 12.657], [1.645, 6.063, 12.998], [7.42, 2.819, 6.519], [1.883, 1.278, 8.517], [0.169, 9.037, 18.427], [0.444, 3.66, 5.709], [4.423, 2.023, 8.136], [1.805, 4.212, 6.441], [0.62, 0.262, 8.517], [8.028, 6.34, 10.035], [3.784, 10.035, 7.839], [9.432, 7.019, 6.218], [6.34, 7.835, 6.686], [6.077, 2.704, 11.586], [9.907, 4.647, 9.678], [6.685, 7.182, 9.734], [8.234, 9.682, 19.757], [8.34, 2.939, 5.111], [7.462, 1.465, 7.452], [5.572, 7.664, 13.037], [3.71, 0.567, 10.256], [4.615, 3.384, 11.78], [9.064, 5.406, 10.817], [-0.359, 8.342, 17.039], [3.541, 6.37, 6.864], [8.438, 3.956, 7.195], [7.916, 0.148, 10.048], [2.795, 9.296, 5.541], [7.631, 2.904, 11.267], [5.598, 9.187, 6.121], [9.705, 9.96, 12.004], [0.24, 7.899, 5.675], [0.706, 9.728, 11.409], [6.868, 2.752, 23.432], [2.645, 2.716, 19.762], [1.336, 6.257, 21.257], [5.548, 4.505, 21.593], [6.867, 9.753, 23.433], [3.029, 0.999, 23.93], [4.283, 7.936, 18.11], [0.364, 6.248, 25.025], [6.911, 1.001, 25.39], [9.396, 6.25, 23.631], [9.395, 2.749, 23.633], [6.86, 2.864, 21.308], [1.658, 4.498, 25.401], [0.364, 2.748, 25.025], [1.59, 4.279, 16.611], [0.229, 4.553, 21.53], [5.606, 7.981, 21.495], [6.911, 4.5, 25.388], [5.618, 2.747, 25.019], [2.796, 7.981, 21.797], [8.281, 4.499, 23.917], [1.244, 2.812, 21.232], [4.08, 4.459, 20.144], [3.911, 0.961, 20.026], [-0.782, 0.998, 25.446], [0.09, 3.084, 19.485], [3.544, 6.106, 15.184], [4.471, 0.997, 25.451], [8.144, 7.976, 21.763], [2.768, 9.689, 19.796], [0.364, 9.747, 25.026], [-0.783, 4.499, 25.447], [1.617, 6.252, 23.444], [8.686, 4.775, 17.904], [9.263, 4.561, 19.807], [8.085, 4.528, 21.688], [2.541, 2.705, 17.495], [9.394, 9.748, 23.634], [8.813, 5.358, 14.662], [2.868, 0.986, 21.814], [4.142, 9.748, 23.638], [5.618, 6.247, 25.019], [1.658, 1.001, 25.402], [4.471, 7.997, 25.45], [4.109, 7.999, 20.126], [8.281, 0.998, 23.918], [0.379, 0.893, 21.008], [1.616, 2.753, 23.442], [6.868, 6.252, 23.432], [6.661, 6.238, 21.351], [3.991, 4.217, 18.095], [1.659, 8.0, 25.399], [3.03, 7.998, 23.928], [0.289, 8.184, 21.203], [9.319, 7.95, 19.788], [4.471, 4.498, 25.45], [6.91, 8.0, 25.387], [0.459, 7.07, 16.458], [1.505, 9.78, 21.373], [6.958, 9.649, 21.291], [-0.783, 7.997, 25.447], [4.142, 2.748, 23.638], [7.942, 6.409, 19.791], [5.618, 9.747, 25.02], [8.282, 7.998, 23.917], [2.801, 6.252, 19.834], [7.645, 1.016, 21.791], [5.245, 2.491, 20.153], [4.142, 6.247, 23.636], [3.029, 4.498, 23.929], [1.616, 9.754, 23.443], [2.744, 4.468, 21.732], [0.938, 1.485, 17.252], [0.6, 2.788, 14.374], [2.593, 4.047, 14.297], [6.294, 7.734, 15.838], [3.095, 2.098, 15.667], [4.703, 4.454, 12.97], [7.878, 2.866, 19.602], [0.041, 6.231, 19.616], [5.324, 6.144, 19.751], [10.216, 6.194, 11.692], [2.557, 9.227, 15.241], [6.326, 2.513, 17.445], [2.612, 6.299, 17.257], [6.387, 4.46, 16.193], [8.481, 1.778, 16.877], [1.159, 0.71, 15.043], [-0.534, 9.313, 15.687], [4.166, 9.794, 16.758], [6.737, 6.327, 17.671], [6.084, 0.403, 16.336], [7.565, 9.534, 15.499], [9.623, 1.036, 18.807], [8.624, 7.922, 17.525], [9.7, 3.701, 16.13], [3.347, 7.873, 13.525], [6.431, 5.687, 14.27], [4.07, 10.051, 12.73], [3.976, 1.231, 18.05], [5.343, 10.055, 20.138], [10.122, 6.963, 14.124]]}, "run_times": ["melt and quench of 2 cells with the learned potential PET-MAD, 64 runs (174 atoms): 2,395 to 6,739 s each on 4 vCPUs (AMD EPYC, Intel Xeon).", "r²SCAN relaxation, 128 runs (174 atoms): 139 to 1,175 s each on 16 vCPUs (AMD EPYC, Intel Xeon).", "HSE06 single point, 4 runs (174 atoms): 492 to 1,382 s each on 16 vCPUs (AMD EPYC, Intel Xeon)."]}